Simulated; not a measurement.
{"formula": "In(OH)3", "space_group": "R-3", "property": "an insulator's gap by GW with its levels iterated, and r²SCAN's screening held", "method": {"name": "evGW₀, starting from the crystal as relaxed in r²SCAN", "program": "VASP 6.6.1; our DFT code", "as_run": ["evGW₀, by VASP on top of our DFT code's G₀W₀, on the structure that r²SCAN relaxed in our DFT code, without spin–orbit coupling or phonons. The levels in G are iterated, while the orbitals and the screening stay r²SCAN's."], "by_quantity": ["band gap, least direct gap: evGW₀"], "in_general": "The quasiparticle levels are put back into the Green's function until they reproduce themselves, while the orbitals and the screening stay r²SCAN's. That suits s and p semiconductors, and fails where r²SCAN's bands are poor. Spin–orbit coupling and phonons are left out. On nine simple solids it missed measured gaps, with phonons' effect removed, by 0.1 eV on average and 0.4 at worst. Our DFT code calculates the first step and VASP the further cycles. Our own scripts extrapolate the first step in plane waves and k-points, add the cycles' change, and interpolate onto denser bands.", "caveats": ["The real crystal is cubic, with each H in one of two places at random. This is an ordered model of it."]}, "notes": ["evGW₀, by VASP on top of our DFT code's G₀W₀, on the structure that r²SCAN relaxed in our DFT code, without spin–orbit coupling or phonons. The levels in G are iterated, while the orbitals and the screening stay r²SCAN's."], "values": {"band_gap_by_evGW₀_in_eV": 5.94, "least_direct_gap_by_evGW₀_in_eV": 6.09}, "structure": {"cell": {"a": 11.324, "c": 6.859}, "sites": [["In", "3a", 0, 0, 0], ["In", "9e", 0.5, 0, 0], ["O", "18f", 0.0074, 0.1629, 0.1759], ["O", "18f", 0.0528, 0.2732, 0.6037], ["H", "18f", 0.0235, 0.5992, 0.6505], ["H", "18f", 0.0734, 0.8807, 0.7382]], "relaxed_in": "r²SCAN", "starting_structure": "a calculated one from the Materials Project"}, "notes_on_the_results": {"notes": ["Band gap by evGW₀: 5.94 eV, indirect, from the zone-boundary point k = (0, 1, 0.5) to Γ. The least direct gap is 6.09 eV, at Γ. Here k is in the reciprocal axes of the conventional cell.", "Between the two edge states r²SCAN gives a gap of 3.57 eV, one step of GW from it gives 5.64 and evGW₀ gives 5.94.", "One step keeps only the share Z of the correction, 0.79 at the top and 0.85 at the bottom, and iterating the levels restores part of the rest.", "Convergence: the first step is our DFT code's, extrapolated in its k-mesh and basis, with a remainder that is fitted to higher cutoffs in small cells. What the cycles add to it is VASP's, on 8 k-points with the screening cut off at 100 eV. The numerical error is about ±0.10 eV, its largest part from the first step's extrapolations.", "Spin–orbit coupling changes r²SCAN's gap by under 0.02 eV, which isn't included."], "on_the_method": {"caveats": ["The numerical error is about ±0.10 eV, its largest part from the first step's extrapolations."], "uncertainty_of_the_calculation": {"band gap": "0.1 eV"}}}, "run_times": {"this_calculation": ["Our DFT code, G₀W₀@r²SCAN quasiparticle energies with their ground state, 4 runs (28 atoms): from 12 s (2 k-points, 645 bands, 100 eV screening cutoff) to 27 s (2 k-points, 1,306 bands, 165 eV screening cutoff) on 4 vCPUs (AMD EPYC), summing to 73 s.", "Our DFT code, G₀W₀@r²SCAN quasiparticle energies with their ground state, 2 runs (28 atoms): 20 s (32 k-points, 645 bands, 100 eV screening cutoff) and 42 s (2 k-points, 2,501 bands, 260 eV screening cutoff) on 16 vCPUs.", "Our DFT code, r²SCAN single point with band energies (28 atoms, 32 k-points, bands at 6 k-points): 7 s on 4 vCPUs (AMD EPYC).", "Our DFT code, r²SCAN+SOC single point with band energies (28 atoms, 32 k-points, with a search for the band edges over many further k-points): 9 s on 16 vCPUs (AMD EPYC)."]}}